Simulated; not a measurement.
{"formula": "Rb5NpS6", "space_group": "C2/m", "property": "effective masses", "method": {"name": "r²SCAN+rVV10 without spin–orbit coupling or phonons, as the bare bands' conductivity masses, averaged over each edge's carriers at 300 K", "program": "The DFT code and BoltzTraP2 26.3.1"}, "notes": ["A carrier's mass is the harmonic mean over directions.", "The distance to the next band is the least at one k-point, among the states within 0.1 eV of the edge.", "A density-of-states mass gives the effective density of states at 300 K, and can lie under the conductivity mass where a band isn't parabolic.", "Values are capped at 50 mₑ. A heavier mass is only rough, and the interpolation's noise can make it far too light.", "In reality an actinide's 5f bands are much changed by spin–orbit coupling and by correlation, which are left out, so the figures for any edge that is made of them are only a rough guide.", "Coordinates of k are in the reciprocal axes of the conventional cell.", "The remaining notes are on the crystal's structure and ground state.", "With spin–orbit coupling a gap in r²SCAN+rVV10 is usually too narrow, so it needn't be nearer the real one than the gap without."], "caution": "Some of these results are doubtful; see the notes after them.", "values": {"electron_mass_mₑ": "over 50", "electron_masses_by_direction_mₑ": {"at 11° from c": "over 50", "at 11° from the normal to the bc plane": "over 50", "along b": "over 50"}, "electron_density_of_states_mass_mₑ": 32, "effective_density_of_conduction_states_at_300_K_per_cm3": 4.5e+21, "conduction_bottom_at": "zone-boundary point k = (0, 1, 0.5)", "distance_to_the_next_conduction_band_eV": 0.39, "hole_mass_mₑ": 4.8, "hole_masses_by_direction_mₑ": {"at 18° from c": 2.7, "at 18° from the normal to the bc plane": 6.0, "along b": 11}, "hole_density_of_states_mass_mₑ": 6.9, "effective_density_of_valence_states_at_300_K_per_cm3": 4.5e+20, "valence_top_at": "zone-boundary point k = (0.5, 0.5, −0.5)", "distance_to_the_next_valence_band_eV": 0.01}, "structure": {"cell": {"a": 7.913, "b": 13.426, "c": 7.643, "beta": 110.26}, "sites": [["Rb", "2a", 0, 0, 0], ["Rb", "4g", 0, 0.3208, 0], ["Rb", "4h", 0, 0.1637, 0.5], ["Np", "2d", 0, 0.5, 0.5], ["S", "4i", 0.3131, 0, 0.7049], ["S", "8j", 0.1992, 0.3671, 0.7025]], "relaxed_in": "r²SCAN+rVV10", "starting_structure": "a calculated one from the Alexandria database"}, "ground_state": {"method": "r²SCAN+rVV10", "program": "dft", "energy_above_hull_meV_per_atom": 118, "magnetic_order": "none"}, "notes_on_the_results": {"notes": ["The conduction band comes within 0.02 eV of its bottom at the zone-boundary point k = (0.5, 0.5, −0.5) too.", "Electrons, whose edge lies at the zone-boundary point k = (0, 1, 0.5): 2400 mₑ at 11° from c, 4500 at 11° from the normal to the bc plane and 4600 along b, with a harmonic mean of 3500. Their band comes within 0.02 eV of that edge at the zone-boundary point k = (0.5, 0.5, −0.5), where the gap counts as direct. Their density-of-states mass, with all bands and valleys, is 31.9 mₑ. At the edge's own wavevector, the next band lies 0.47 eV higher. Among the states within 0.1 eV of the edge, that vertical distance falls to about 0.39 eV.", "The gap of these bands, 0.57 eV, is well under HSE06's with spin–orbit coupling, 1.45, so their edges may be other states than the real ones, or have other shapes.", "The remaining notes are on the crystal's structure and ground state.", "At its size, the gap in r²SCAN+rVV10 is typically 20 to 40% too narrow, by our tests, and can be under half the real one."], "on_the_method": {"known_error": "We have no test on bands as narrow as its electrons' and holes', whose masses depend strongly on the functional, and whose real carriers often hop as small polarons."}}, "run_times": {"this_property": ["r²SCAN+rVV10 single point with band energies, 5 runs (12 atoms, 4×4×4 k-mesh): from 19 s (bands at 46 k-points) to 55 s (bands at 320 k-points) on 16 vCPUs (Intel Xeon), summing to 3.0 min.", "BoltzTraP2, band interpolation and Boltzmann transport (12 atoms, 7 bands, 341 irreducible k-points): 3 s on 4 vCPUs (AMD EPYC).", "Together these used 48 vCPU-minutes."]}}